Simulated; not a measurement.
{"formula": "MgZn4O5", "space_group": "P3m1", "property": "lattice thermal conductivity", "of": {"temperature_K": 300}, "method": {"name": "the phonons' Boltzmann equation with three-phonon, four-phonon and isotope scattering, and wave-like tunnelling between branches, on forces from r²SCAN", "program": "The DFT code, phono3py 4.13 and FourPhonon 1.3, with our own scripts for the force constants", "known_error": "In our test of r²SCAN near 300 K on 44 crystals that are bonded in three dimensions, it lay typically 13% above single crystals' measured values and 50% above polycrystals', and one in ten was off by a factor of 2."}, "notes": ["Mg and Zn are ordered here on sites with like surroundings, over which a real sample may mix them at random. The conductivity is the ordered model's. Scattering by disorder is left out, so the disordered alloy's may be several times lower, above all where it mixes unlike masses.", "The conductivity is a mean over directions, for the perfect lattice as it is at 0 K, whether or not that survives to this temperature.", "The force constants were fitted to the forces in 70 randomly displaced supercells, with Born charges found by perturbation theory with r²SCAN.", "The strongest bonds set the cubic forces' share, which says little of a loosely held atom.", "The carriers' medians are weighted by the heat that each mode carries, and that of the free path needn't be the product of the other two. These medians follow whichever modes still carry the heat, so more scattering can raise them.", "Branches are counted from the lowest at each wavevector.", "The phonons' mesh has 363 wavevectors, and a listed mode's share of the heat is that of all its equivalent wavevectors together. The modes nearest Γ also stand for the longer waves that the mesh misses, so their shares, and those of the lowest frequencies, depend on the mesh.", "Tunnelling between branches is in the conductivity, and is left out of the shares of the heat and of the medians.", "The grains' walls are taken to scatter every phonon. The values by axis within one grain have the bulk crystal's tunnelling.", "This cell is nearly made up of copies of a smaller one, whose branches it folds together, so tunnelling's share isn't settled. In our test, on structures that a learned potential relaxed and with its forces, practically pure MgO, Si and AlN in cells of 16 to 64 atoms got 11 to 25% less conductivity than in their own cells, and up to 22% of it counted as tunnelling, against under 1%.", "An element's sites are numbered in the order in which the structure lists them.", "Wavevectors q are in the reciprocal axes of the conventional cell.", "The remaining notes are on the crystal's structure and ground state.", "The gap of an oxide of Zn, Cd, In or tetravalent Sn in r²SCAN is often half the real one."], "values": {"conductivity_W_per_m_K": 30, "conductivity_by_axis_W_per_m_K": {"a": 36, "b": 36, "c": 19}, "isotopically_pure_conductivity_W_per_m_K": 33, "conductivity_in_100_nm_grains_W_per_m_K": 16, "conductivity_by_axis_within_one_100_nm_grain_W_per_m_K": {"a": 20, "b": 20, "c": 7.8}, "frequency_below_which_heat_is_carried_in_100_nm_grains_cm-1": {"50%": 114, "90%": 259}, "percent_of_heat_by_the_lowest_three_branches_in_100_nm_grains": 16, "lattice_thermal_diffusivity_mm2_per_s": 11, "isochoric_heat_capacity_MJ_per_m3_K": 2.76, "heat_carriers": {"median_free_path_nm": 74, "median_speed_km_per_s": 2.8, "median_lifetime_ps": 32, "percent_of_heat_capacity_that_carries_half_the_heat": 2.5}, "frequency_below_which_heat_is_carried_cm-1": {"50%": 79, "90%": 209}, "percent_of_heat_by_frequency_cm-1": {"0 to 50": 19, "50 to 100": 44, "100 to 150": 17, "150 to 200": 8, "200 to 250": 6, "250 to 300": 3, "over 300": 3}, "percent_of_heat_by_branch": {"1": 9, "2": 10, "3": 5, "4": 7, "5": 8, "6": 4, "7 to 60": 58}, "modes_that_carry_the_most_heat": [{"branch": 7, "at": "q = (1/11, 0, 0)", "equivalent_wavevectors": 6, "frequency_cm-1": 67, "speed_km_per_s": 5.8, "lifetime_ps": 84, "percent_of_heat": 6.5}, {"branch": 5, "at": "q = (0, 0, 1/3)", "equivalent_wavevectors": 2, "frequency_cm-1": 29, "speed_km_per_s": 6.6, "lifetime_ps": 340, "percent_of_heat": 3.4}, {"branch": 8, "at": "q = (1/11, 0, 1/3)", "equivalent_wavevectors": 6, "frequency_cm-1": 72, "speed_km_per_s": 5.1, "lifetime_ps": 54, "percent_of_heat": 2.7}, {"branch": 8, "at": "q = (0, 1/11, 1/3)", "equivalent_wavevectors": 6, "frequency_cm-1": 72, "speed_km_per_s": 5.1, "lifetime_ps": 53, "percent_of_heat": 2.7}, {"branch": 1, "at": "q = (1/11, 0, 0)", "equivalent_wavevectors": 6, "frequency_cm-1": 30, "speed_km_per_s": 2.6, "lifetime_ps": 140, "percent_of_heat": 2.2}, {"branch": 2, "at": "q = (1/11, 0, 0)", "equivalent_wavevectors": 6, "frequency_cm-1": 32, "speed_km_per_s": 2.9, "lifetime_ps": 94, "percent_of_heat": 1.8}, {"branch": 2, "at": "q = (0, 1/11, 1/3)", "equivalent_wavevectors": 6, "frequency_cm-1": 32, "speed_km_per_s": 2.5, "lifetime_ps": 130, "percent_of_heat": 1.6}, {"branch": 2, "at": "q = (1/11, 0, 1/3)", "equivalent_wavevectors": 6, "frequency_cm-1": 32, "speed_km_per_s": 2.5, "lifetime_ps": 130, "percent_of_heat": 1.6}], "heat_capacity_weighted_anharmonic_linewidth_percent_of_frequency": 0.83, "cubic_forces_at_classical_thermal_displacements_percent_of_harmonic": 21, "four_phonon_percent_of_heat_carrying_phonons_scattering": 9, "tunnelling_percent_of_conductivity": null}, "structure": {"cell": {"a": 3.245, "c": 25.895}, "sites": [["Mg", "1a", 0, 0, 0], ["Mg", "1a", 0, 0, 0.1993], ["Zn", "1a", 0, 0, 0.3981], ["Zn", "1a", 0, 0, 0.5985], ["Zn", "1a", 0, 0, 0.799], ["Zn", "1b", "1/3", "2/3", 0.0984], ["Zn", "1b", "1/3", "2/3", 0.2978], ["Zn", "1b", "1/3", "2/3", 0.4983], ["Zn", "1b", "1/3", "2/3", 0.6988], ["Zn", "1b", "1/3", "2/3", 0.8992], ["O", "1a", 0, 0, 0.1229], ["O", "1a", 0, 0, 0.3215], ["O", "1a", 0, 0, 0.522], ["O", "1a", 0, 0, 0.7224], ["O", "1a", 0, 0, 0.9235], ["O", "1b", "1/3", "2/3", 0.0221], ["O", "1b", "1/3", "2/3", 0.2214], ["O", "1b", "1/3", "2/3", 0.4218], ["O", "1b", "1/3", "2/3", 0.6222], ["O", "1b", "1/3", "2/3", 0.8227]], "relaxed_in": "r²SCAN", "starting_structure": "a calculated one from the Materials Project"}, "ground_state": {"method": "r²SCAN", "program": "dft", "energy_above_hull_meV_per_atom": 22, "magnetic_order": "none"}, "notes_on_the_results": {"notes": ["The conductivity would be 11% higher without four-phonon scattering, and 3% lower in the relaxation-time approximation.", "Our own correction for the longest sound waves, which phono3py's mesh samples poorly, gives 8% of the conductivity.", "By the fitted force constants, the lowest optical mode at Γ is 35 cm⁻¹, moving the atoms mostly perpendicular to c, with 77% of its kinetic energy on Zn (18% on Zn3 and 17% on Zn1) and 20% on O; and the lowest mode of the waves that double the cell, at A, is 18 cm⁻¹, moving the atoms mostly perpendicular to c, with 79% of its kinetic energy on Zn (17% on Zn2 and 16% on Zn6) and 20% on O. Under 40 cm⁻¹ the fit can be off by tens of cm⁻¹, and can hide a weak instability.", "A separate calculation of its harmonic spectrum, by frozen waves, found no imaginary mode at its own wavevectors."]}, "run_times": {"this_property": ["Drawing of randomly displaced supercells: 2 s on 4 vCPUs (AMD EPYC).", "r²SCAN single point, 74 runs: from 10 s (60 atoms, 9 k-points) to 42 s (100 atoms, 10 k-points) on 16 vCPUs (AMD EPYC), summing to 26 min.", "r²SCAN DFPT permittivity and Born charges with their ground state (20 atoms, 144 k-points, further k-points of its own for the field's response): 56 s on 16 vCPUs (AMD EPYC).", "phono3py and FourPhonon, phonon Boltzmann transport with three-phonon scattering and randomly sampled four-phonon processes, after a fit of force constants to given forces (20 atoms, 363 three-phonon q-points): 6.5 min on 16 vCPUs (Intel Xeon).", "Together these used 9.0 vCPU-hours."]}}